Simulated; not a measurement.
{"series": "Scattering at Pd2Si(0001), ending in Pd and Si that lies 1.75 Å above the next layer, of Pd and Si (cut 1), with one point defect in a cell", "what_changes": "the defect", "about": "These values are gathered from the members' own records, and the series may have further members that aren't given here. A pair of members is compared in the methods that have both. The methods disagree on it if two put it in opposite orders, each by more than any stated margin, and it's otherwise too close to tell if one is within that margin. Signs are counted likewise. A percentage is null where the mean size is within the margin. Agreement between methods doesn't show that they're right.", "quantities": [{"quantity": "drift_lost", "methods_and_checks": ["Plane-wave PAW DFT in the DFT code gave the probabilities with which the face reflects each Bloch state at the Fermi level of a half-infinite crystal into each other one. Boltzmann's equation then gave what that costs a current along the face, with the crystal's own band velocities and one mean free path for all states. Nothing is fitted. Structures were relaxed in r²SCAN (with rVV10 under a sheet), in cells about 1 nm wide, but for steps and ordered layers. A learned potential first relaxed any defects and roughness, and annealed or melted any cover that was laid at random, which may have ordered. All methods share those structures. Faces and their endings were chosen by their geometry, and not by their energies. drift_lost is 0 for a face that keeps every electron's velocity along it, and 1 for a diffuse one, and it passes 1 where electrons are turned back. One minus it is the specularity that gives a thick film the same resistivity under Fuchs' boundary condition on this crystal's own Fermi surface. That isn't the one that the free-electron formula would fit, nor the share that keeps its wavevector. The added resistivity times the thickness is for one such face on a film that is much thicker than the mean free path, and doesn't depend on that path. Both are means over the current's directions in the face, unless one is named. A point defect's cross-section is the rise in drift_lost over the flat bare face's, times the area for each defect. The atoms are frozen. Left out are roughness on scales beyond the cell, any conduction by surface states or by a covering layer itself, collisions while an electron lingers at the face, and a thin film's own quantised bands. This method missed its lab check. The main method differed from 14 measured rises in resistivity of thin single-crystal films, of 6 elemental metals, by a factor of 1.8 on average (all too low), with a guessed roughness or cover and the other face diffuse. In the one magnet it was over fourfold too low. It differed from 12 measured effects of covering or roughening a face by a factor of 2.0 on average, and on differences between one metal's covers did hardly better than predicting none. Nearly all of those measurements are from one laboratory. No compound has a firm check. Earlier calculations of scattering at faces missed too. For adsorbates in eight small cells, a cutoff of 570 eV, a thicker slab and a denser self-consistent mesh each moved drift_lost by at most 1.5%, four times the summed k-points by at most 3% (but one bare face's by 7%), and a deeper and finer relaxation by at most 6%. Cells 1.5 times as wide moved it by at most 3% for four rough faces and by +13% for an oxidised one, and raised four lone adsorbates' cross-sections by 0 to 23%. A smearing of 0.2 eV can itself change a face's reflections. Quantum wave packets, in tight-binding models fitted to DFT, were run on wide unrelaxed films 4 to 10 nm thick, with a lifetime of 15 fs. Their rise over the bulk's resistivity was the following multiple of this model's for the same finite film: 1.07 to 1.4 for rough Cu(111) and Cu(100), 1.4 to 1.6 for rough Rh(111), 1.6 to 2.4 for rough Mo(100), 0.8 to 0.9 for flat Cu(111), 1.2 to 1.3 for flat Rh(111), and 1.6 to 1.9 for flat Mo(100). On flat Cu(100) they gave a rise of 2 to 4%, where this model gives under 0.5%."], "members": [{"member": "flat and bare", "r²SCAN": 0.061, "PBEsol": 0.061, "LAK": 0.058}, {"member": "one adsorbed C in the cell", "note": "It has one in each 145 Å².", "r²SCAN": 0.618, "PBEsol": 0.638, "LAK": 0.593}, {"member": "one adsorbed Cl in the cell", "note": "It has one in each 145 Å².", "r²SCAN": 0.303, "PBEsol": 0.314, "LAK": 0.282}, {"member": "one adsorbed F in the cell", "note": "It has one in each 145 Å².", "r²SCAN": 0.193, "PBEsol": 0.182, "LAK": 0.19}, {"member": "one adsorbed H in the cell", "note": "It has one in each 145 Å².", "r²SCAN": 0.224, "PBEsol": 0.226, "LAK": 0.218}, {"member": "one adsorbed N in the cell", "note": "It has one in each 145 Å².", "r²SCAN": 0.508, "PBEsol": 0.522, "LAK": 0.498}, {"member": "one adsorbed O in the cell", "note": "It has one in each 145 Å².", "r²SCAN": 0.312, "PBEsol": 0.309, "LAK": 0.318}], "agreement": {"margin": 0.02, "all methods": {"on_each_member's_sign": {"agree": 7, "disagree": 0}, "on_each_pair's_order": {"agree": 20, "disagree": 0, "too_close_to_tell": 1}}, "PBEsol against r²SCAN": {"on_each_member's_sign": {"agree": 7, "disagree": 0}, "on_each_pair's_order": {"agree": 20, "disagree": 0, "too_close_to_tell": 1}, "mean_difference": 0.00471, "mean_absolute_difference_as_percent_of_the_mean_size": 2.7, "mean_absolute_difference_in_changes_between_members_as_percent_of_their_mean_size": 5.8}, "LAK against r²SCAN": {"on_each_member's_sign": {"agree": 7, "disagree": 0}, "on_each_pair's_order": {"agree": 20, "disagree": 0, "too_close_to_tell": 1}, "mean_difference": -0.00886, "mean_absolute_difference_as_percent_of_the_mean_size": 3.3, "mean_absolute_difference_in_changes_between_members_as_percent_of_their_mean_size": 5.7}}}]}